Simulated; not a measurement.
{"material": "amorphous Sb₅₀Te₅₀", "family": "selector and phase-change alloys", "design": {"base": "Sb", "second": "Te", "second_percent": 50, "third": null, "third_percent": 0, "fourth": null, "fourth_percent": 0}, "nominal_atomic_percent": {"Sb": 50.0, "Te": 50.0}, "method": "One cell of this glass, which learned potentials quenched from the melt and DFT then relaxed. One cell's values scatter about the glass's. The melts were cooled under a load, which was chosen to bring six trial glasses near their measured densities. So fast a quench leaves more disorder than a real glass has, and the composition may really crystallise or unmix. VASP then calculated the cells in r²SCAN+rVV10 at one k-point, without spin. A cell counts as relaxed if no force is over 0.15 eV/Å. A learned potential proposes how the ions follow a strain or a field, and directions in which it slides are pinned. That can leave one cell's modulus a fifth too high. The moduli are Voigt's averages, an upper bound. Neighbours are counted within 0.4 Å of the sum of their covalent radii but not across four-membered rings, and their means are over the atoms. The mean bond length averages each kind of bond's median. The formation energy is from the elements' crystals and molecules, whose runs had their own cutoff and k-meshes, with no correction. The electrons' responses are plain r²SCAN's. The spectrum is of independent electrons on a finer mesh, with the empty bands raised by HSE06's shift. Tauc's line is fitted where α is 100,000 to 400,000 per cm. The index is at 1550 nm, from that spectrum alone. The index leaves out the defects' absorption, below the Tauc gap or under 0.25 eV in r²SCAN. A nearly gapless cell's index can be a fifth from the others'.", "check_against_measurements": {"summary": "Against measurements on chalcogenide films and glasses, this method's mean error, and its root-mean-square error in a change, were: density 3% low and 4% (32 cases, and 1 with no value); Young's modulus 14% low and 20% (32 cases); index 7% high and 11% (18 cases); dielectric constant κ 4% high and 24% (8 cases, and 2 with no value); Tauc gap 22% low and 29% (27 cases). Over amorphous materials of all sorts, they were 1% high and 2% for 50 bond lengths, and 1% high and 13% for 53 coordination numbers. Between like materials the Tauc gap did no better than predicting no change. There were too few cases to judge dielectric constant κ. No formation energy or thermal conductivity was compared.", "properties": {"density": {"bar": "met", "least_change_taken_as_resolved": "10%"}, "Young's modulus": {"bar": "missed, with an error in a change of 20%, against a bar of 13% and 44% for predicting no change", "least_change_taken_as_resolved": "22%"}, "refractive index": {"bar": "missed, with an error in a change of 11%, against a bar of 3.5% and 22% for predicting no change", "least_change_taken_as_resolved": "13%"}, "mean bond length": {"bar": "missed, with an error in a change of 2.7% among films, against a bar of 2% and 22% for predicting no change", "least_change_taken_as_resolved": "4%"}, "mean coordination number": {"bar": "missed, with an error in a change of 13% (15% among films), against a bar of 10% and 69% for predicting no change", "least_change_taken_as_resolved": "17%"}}, "failed": {"Tauc gap, between like materials": "an error in a change of 29%, against a bar of 9% and 24% for predicting no change"}}, "atoms_in_the_cell": {"Sb": 50, "Te": 50}, "density_g_per_cm3": 5.91, "youngs_modulus_gpa": 20.152, "mean_coordination": 2.76, "mean_bond_length_angstrom": 2.91, "formation_energy_ev_per_atom": 0.039, "bulk_modulus_gpa": 18.209, "shear_modulus_gpa": 7.659, "failures": [], "structure_from_the_learned_potential": {"cubic_cell_side_angstrom": 15.009, "positions_angstrom": {"Sb": [[7.019, 12.238, 14.609], [5.786, 4.653, 11.85], [8.354, 4.574, 4.401], [11.199, 4.436, 3.982], [3.707, 10.721, 4.027], [13.56, 2.576, 5.977], [14.433, 12.396, 1.835], [0.629, 2.1, 13.08], [14.778, 8.794, 3.085], [10.383, 4.554, 1.186], [11.306, 7.688, 4.497], [12.496, 10.967, 6.623], [11.926, 10.139, 11.288], [4.926, 6.303, 8.303], [14.239, 1.138, 0.438], [3.717, 9.443, 10.059], [7.382, 10.072, 9.871], [3.181, 14.207, 13.183], [10.865, 11.191, 0.18], [2.412, 1.755, 5.606], [14.906, 0.39, 4.551], [14.919, 8.007, 12.761], [7.139, 6.004, 2.141], [5.911, 9.773, 0.833], [0.516, 11.378, 10.889], [14.509, 3.26, 2.491], [3.499, 11.438, 1.221], [14.832, 13.812, 7.047], [8.155, 1.792, 6.653], [2.866, 6.387, 2.289], [0.824, 2.168, 9.396], [12.313, 13.615, 14.433], [8.045, 2.635, 10.567], [10.992, 14.099, 11.861], [9.127, 10.865, 12.921], [9.831, 13.24, 8.793], [5.604, 13.012, 7.689], [9.949, 4.501, 11.766], [11.132, 7.215, 8.593], [8.384, 10.219, 5.816], [8.595, 7.927, 13.418], [13.424, 0.913, 8.408], [6.092, 14.246, 3.791], [10.168, 0.277, 0.497], [5.347, 1.916, 4.945], [3.877, 5.86, 13.74], [14.204, 4.625, 13.129], [5.381, 2.205, 13.332], [5.193, 7.403, 3.833], [11.664, 7.135, 0.992]], "Te": [[11.01, 1.752, 4.745], [11.569, 4.373, 8.719], [1.36, 14.366, 1.346], [6.564, 10.983, 3.558], [8.059, 2.226, 2.598], [12.498, 1.456, 11.505], [13.283, 7.681, 6.478], [9.01, 12.89, 1.755], [2.297, 14.97, 8.047], [14.141, 4.684, 9.828], [4.387, 0.767, 11.167], [13.879, 8.289, 10.079], [14.742, 5.576, 0.834], [5.984, 9.767, 7.396], [5.035, 14.151, 1.18], [10.059, 10.225, 8.385], [8.106, 4.776, 13.965], [1.27, 6.971, 4.558], [4.686, 5.269, 5.67], [11.553, 7.189, 13.216], [8.581, 0.236, 13.154], [2.895, 2.966, 14.585], [5.628, 8.381, 13.189], [2.434, 7.608, 8.369], [4.672, 11.914, 12.57], [12.575, 14.11, 3.057], [0.694, 13.989, 11.849], [2.246, 3.327, 3.106], [8.006, 4.228, 8.153], [0.454, 11.249, 4.344], [1.77, 8.872, 0.996], [5.485, 3.163, 2.126], [11.18, 10.525, 4.143], [1.332, 3.872, 7.157], [5.657, 0.921, 7.83], [13.618, 10.687, 13.505], [12.948, 12.429, 9.836], [9.112, 7.146, 6.251], [9.907, 1.176, 8.883], [7.148, 12.884, 10.257], [8.683, 6.841, 10.524], [3.722, 13.348, 5.085], [4.109, 3.926, 9.563], [1.741, 5.797, 11.827], [11.552, 13.649, 6.35], [2.465, 11.592, 8.769], [11.795, 2.943, 14.289], [2.293, 9.66, 12.621], [8.956, 8.331, 1.527], [8.143, 13.219, 6.312]]}}, "structure_relaxed_by_dft": {"cubic_cell_side_angstrom": 15.188, "positions_angstrom": {"Sb": [[6.925, 12.327, 14.641], [5.822, 4.702, 12.113], [8.206, 4.314, 4.019], [11.016, 4.592, 3.55], [3.823, 10.843, 4.119], [13.797, 2.835, 5.769], [14.453, 12.626, 1.879], [0.789, 2.194, 13.254], [14.808, 9.073, 2.994], [11.126, 4.664, 0.632], [11.608, 7.739, 4.635], [12.774, 11.027, 6.765], [12.212, 10.389, 11.405], [5.007, 6.448, 8.535], [14.48, 1.241, 0.357], [3.818, 9.528, 10.136], [7.801, 10.198, 10.186], [3.354, 14.204, 13.273], [10.793, 11.235, 0.384], [2.536, 1.68, 5.815], [0.001, 0.558, 4.491], [0.074, 8.372, 13.154], [6.706, 5.723, 1.975], [5.754, 9.966, 0.835], [0.621, 11.599, 10.941], [14.803, 3.223, 2.496], [3.419, 11.731, 1.375], [14.989, 14.252, 7.075], [8.317, 1.765, 6.893], [2.529, 6.414, 2.273], [0.731, 2.46, 9.382], [12.277, 13.59, 14.702], [8.241, 2.669, 10.752], [10.741, 13.898, 12.287], [9.052, 10.85, 13.259], [10.119, 13.347, 8.606], [5.871, 13.09, 7.89], [10.19, 4.538, 11.934], [11.005, 7.202, 8.717], [8.547, 10.182, 5.991], [8.567, 7.908, 13.595], [13.543, 1.274, 8.182], [6.078, 14.388, 3.942], [10.357, 0.196, 0.821], [5.43, 1.81, 5.242], [4.019, 5.949, 14.194], [14.461, 4.65, 13.138], [5.438, 2.21, 13.53], [4.965, 7.247, 3.765], [11.453, 7.508, 1.004]], "Te": [[11.174, 2.074, 4.791], [11.831, 4.425, 8.985], [1.226, 14.554, 1.147], [6.664, 11.018, 3.611], [7.901, 1.966, 2.396], [12.598, 0.769, 11.469], [13.432, 7.787, 6.72], [9.137, 13.055, 1.908], [2.338, 0.113, 8.231], [14.426, 5.008, 9.843], [4.252, 0.912, 11.383], [14.175, 8.588, 10.416], [14.418, 5.458, 0.801], [6.231, 9.855, 7.806], [4.949, 14.311, 1.368], [10.322, 10.364, 8.426], [8.572, 4.561, 14.367], [0.811, 7.016, 4.468], [4.977, 5.341, 5.878], [11.659, 7.58, 13.378], [8.76, 0.245, 13.587], [2.986, 2.827, 14.898], [5.57, 8.387, 13.44], [2.468, 7.669, 8.511], [5.153, 12.21, 12.288], [12.786, 14.477, 3.177], [0.911, 14.214, 11.878], [2.313, 3.629, 3.326], [8.111, 4.231, 8.345], [0.445, 11.485, 4.306], [1.629, 9.063, 0.991], [5.182, 2.944, 2.315], [11.221, 10.562, 4.321], [1.585, 3.988, 7.147], [5.856, 0.864, 8.072], [13.957, 11.087, 13.536], [13.171, 12.616, 9.722], [9.271, 7.113, 6.302], [10.081, 1.157, 9.072], [7.644, 13.111, 10.302], [8.61, 7.047, 10.5], [3.807, 13.374, 5.368], [4.126, 4.101, 9.95], [1.9, 6.054, 12.32], [11.883, 13.738, 6.23], [2.703, 11.764, 8.897], [11.972, 2.666, 13.449], [2.411, 10.045, 12.714], [8.667, 8.172, 1.444], [8.296, 13.308, 6.309]]}}, "run_times": ["melt and quench on a learned NEP in LAMMPS, and an anneal on PET-MAD-S 1.6, 6 runs (100 atoms): 1,160 to 1,489 s each on 4 vCPUs (AMD EPYC).", "r²SCAN+rVV10 relaxation in VASP, 5 runs (100 atoms): 1,075 to 2,016 s each on 16 vCPUs (AMD EPYC, Intel Xeon).", "a step, with no result, 3 runs: 138 to 17,177 s each on 16 vCPUs (AMD EPYC, Intel Xeon).", "r²SCAN+rVV10 elastic constants in VASP, 5 runs (100 atoms): 1,208 to 2,444 s each on 16 vCPUs (AMD EPYC, Intel Xeon).", "HSE06 levels in VASP, 3 runs (100 atoms): 162 to 246 s each on 16 vCPUs (AMD EPYC, Intel Xeon).", "r²SCAN optical spectrum in VASP, 3 runs (100 atoms): 388 to 1,022 s each on 16 vCPUs (AMD EPYC, Intel Xeon)."]}